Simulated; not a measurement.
{"series": "The ions of ScCl₃₋ₙ(OMe)ₙ, in the gas", "what_changes": "the number of Cl ligands that OMe replaces, n", "about": "These values are gathered from the members' own records, and the series may have further members that aren't given here. A pair of members is compared in the methods that have both. The methods disagree on it if two put it in opposite orders, each by more than any stated margin, and it's otherwise too close to tell if one is within that margin. Signs are counted likewise. A percentage is null where the mean size is within the margin. Agreement between methods doesn't show that they're right.", "quantities": [{"quantity": "the vertical ionisation energy, in eV", "methods_and_checks": ["Single points in PySCF, in a triple-zeta basis with diffuse functions (quadruple zeta for CCSD(T)), on ωB97X-D3(BJ) structures, with a shared spin–orbit shift and, unless the value is vertical, zero-point energy. A member may never have been made. The check that follows covers only the members that are marked as within it. On 24 measured vertical ionisation energies of transition metals' compounds (d⁰ and d¹⁰ halides and oxides, metallocenes and two carbonyls), ωB97M-V is off by a mean of 0.22 eV (2.3%), which passes the limit of 5% that was set beforehand, as do its trends."], "members": [{"member": "ScCl3", "ωB97M-V": 11.67, "PBE0-D3(BJ)": 11.17, "r²SCAN-D4": 10.9, "B2GP-PLYP-D3(BJ)": 11.5, "CCSD(T)": 11.76}, {"member": "ScCl2(OMe)", "ωB97M-V": 10.86, "PBE0-D3(BJ)": 10.37, "r²SCAN-D4": 10.04, "B2GP-PLYP-D3(BJ)": 11.0, "CCSD(T)": 11.04}, {"member": "Sc(OMe)3", "ωB97M-V": 9.48, "PBE0-D3(BJ)": 8.85, "r²SCAN-D4": 8.42, "B2GP-PLYP-D3(BJ)": 9.22, "CCSD(T)": 9.55}], "agreement": {"margin": 0.05, "all methods": {"on_each_member's_sign": {"agree": 3, "disagree": 0}, "on_each_pair's_order": {"agree": 3, "disagree": 0}}, "PBE0-D3(BJ) against ωB97M-V": {"on_each_member's_sign": {"agree": 3, "disagree": 0}, "on_each_pair's_order": {"agree": 3, "disagree": 0}, "mean_difference": -0.54, "mean_absolute_difference_as_percent_of_the_mean_size": 5.1, "mean_absolute_difference_in_changes_between_members_as_percent_of_their_mean_size": 6.4}, "r²SCAN-D4 against ωB97M-V": {"on_each_member's_sign": {"agree": 3, "disagree": 0}, "on_each_pair's_order": {"agree": 3, "disagree": 0}, "mean_difference": -0.883, "mean_absolute_difference_as_percent_of_the_mean_size": 8.3, "mean_absolute_difference_in_changes_between_members_as_percent_of_their_mean_size": 13.2}, "B2GP-PLYP-D3(BJ) against ωB97M-V": {"on_each_member's_sign": {"agree": 3, "disagree": 0}, "on_each_pair's_order": {"agree": 3, "disagree": 0}, "mean_difference": -0.0967, "mean_absolute_difference_as_percent_of_the_mean_size": 1.8, "mean_absolute_difference_in_changes_between_members_as_percent_of_their_mean_size": 18.3}, "CCSD(T) against ωB97M-V": {"on_each_member's_sign": {"agree": 3, "disagree": 0}, "on_each_pair's_order": {"agree": 3, "disagree": 0}, "mean_difference": 0.113, "mean_absolute_difference_as_percent_of_the_mean_size": 1.1, "mean_absolute_difference_in_changes_between_members_as_percent_of_their_mean_size": 5.0}}}, {"quantity": "the adiabatic ionisation energy, in eV", "methods_and_checks": ["Single points in PySCF, in a triple-zeta basis with diffuse functions (quadruple zeta for CCSD(T)), on ωB97X-D3(BJ) structures, with a shared spin–orbit shift and, unless the value is vertical, zero-point energy. A member may never have been made. Each ion has the lowest form that any start reached. Other isomers weren't searched for, and may lie lower. The check that follows covers only the members that are marked as within it. On 23 measured adiabatic ionisation energies of transition metals' compounds (small oxides, carbonyls, Cp compounds and three monofluorides), ωB97M-V is off by a mean of 0.22 eV (2.9%), which passes the limit of 5% that was set beforehand, as do its trends."], "members": [{"member": "ScCl3", "ωB97M-V": 10.93, "PBE0-D3(BJ)": 10.73, "r²SCAN-D4": 10.65, "B2GP-PLYP-D3(BJ)": 10.95, "CCSD(T)": 11.06}, {"member": "ScCl2(OMe)", "ωB97M-V": 10.08, "PBE0-D3(BJ)": 9.91, "r²SCAN-D4": 9.77, "B2GP-PLYP-D3(BJ)": 10.21, "CCSD(T)": 10.28}, {"member": "Sc(OMe)3", "note": "In r²SCAN-D4 the adiabatic ionisation energy is above the vertical one, by up to 0.18 eV in electronic energy, which a method's own lowest structures and states couldn't give. These are single points on ωB97X-D3(BJ)'s, so at least one of the two values is poor there.", "ωB97M-V": 8.9, "PBE0-D3(BJ)": 8.73, "r²SCAN-D4": 8.53, "B2GP-PLYP-D3(BJ)": 8.98, "CCSD(T)": 9.07}], "agreement": {"margin": 0.05, "all methods": {"on_each_member's_sign": {"agree": 3, "disagree": 0}, "on_each_pair's_order": {"agree": 3, "disagree": 0}}, "PBE0-D3(BJ) against ωB97M-V": {"on_each_member's_sign": {"agree": 3, "disagree": 0}, "on_each_pair's_order": {"agree": 3, "disagree": 0}, "mean_difference": -0.18, "mean_absolute_difference_as_percent_of_the_mean_size": 1.8, "mean_absolute_difference_in_changes_between_members_as_percent_of_their_mean_size": 1.5}, "r²SCAN-D4 against ωB97M-V": {"on_each_member's_sign": {"agree": 3, "disagree": 0}, "on_each_pair's_order": {"agree": 3, "disagree": 0}, "mean_difference": -0.32, "mean_absolute_difference_as_percent_of_the_mean_size": 3.2, "mean_absolute_difference_in_changes_between_members_as_percent_of_their_mean_size": 4.4}, "B2GP-PLYP-D3(BJ) against ωB97M-V": {"on_each_member's_sign": {"agree": 3, "disagree": 0}, "on_each_pair's_order": {"agree": 3, "disagree": 0}, "mean_difference": 0.0767, "mean_absolute_difference_as_percent_of_the_mean_size": 0.8, "mean_absolute_difference_in_changes_between_members_as_percent_of_their_mean_size": 5.4}, "CCSD(T) against ωB97M-V": {"on_each_member's_sign": {"agree": 3, "disagree": 0}, "on_each_pair's_order": {"agree": 3, "disagree": 0}, "mean_difference": 0.167, "mean_absolute_difference_as_percent_of_the_mean_size": 1.7, "mean_absolute_difference_in_changes_between_members_as_percent_of_their_mean_size": 3.4}}}, {"quantity": "the adiabatic electron affinity, in eV", "methods_and_checks": ["Single points in PySCF, in a triple-zeta basis with diffuse functions (quadruple zeta for CCSD(T)), on ωB97X-D3(BJ) structures, with a shared spin–orbit shift and, unless the value is vertical, zero-point energy. A member may never have been made. Each ion has the lowest form that any start reached. Other isomers weren't searched for, and may lie lower. The check that follows covers only the members that are marked as within it. On 36 measured adiabatic electron affinities of transition metals' compounds (mostly oxides and carbonyls, with only two halides), ωB97M-V is off by a mean of 0.20 eV (9.8%), which passes the limit of 12% that was set beforehand, as do its trends."], "members": [{"member": "ScCl3", "ωB97M-V": 1.92, "PBE0-D3(BJ)": 1.86, "r²SCAN-D4": 1.83, "B2GP-PLYP-D3(BJ)": 1.79, "CCSD(T)": 1.75}, {"member": "ScCl2(OMe)", "ωB97M-V": 1.24, "PBE0-D3(BJ)": 1.23, "r²SCAN-D4": 1.25, "B2GP-PLYP-D3(BJ)": 1.12, "CCSD(T)": 1.1}, {"member": "Sc(OMe)3", "ωB97M-V": 0.19, "PBE0-D3(BJ)": 0.34, "r²SCAN-D4": 0.39, "B2GP-PLYP-D3(BJ)": 0.22, "CCSD(T)": 0.28}], "agreement": {"margin": 0.05, "all methods": {"on_each_member's_sign": {"agree": 3, "disagree": 0}, "on_each_pair's_order": {"agree": 3, "disagree": 0}}, "PBE0-D3(BJ) against ωB97M-V": {"on_each_member's_sign": {"agree": 3, "disagree": 0}, "on_each_pair's_order": {"agree": 3, "disagree": 0}, "mean_difference": 0.0267, "mean_absolute_difference_as_percent_of_the_mean_size": 6.6, "mean_absolute_difference_in_changes_between_members_as_percent_of_their_mean_size": 12.1}, "r²SCAN-D4 against ωB97M-V": {"on_each_member's_sign": {"agree": 3, "disagree": 0}, "on_each_pair's_order": {"agree": 3, "disagree": 0}, "mean_difference": 0.04, "mean_absolute_difference_as_percent_of_the_mean_size": 9.0, "mean_absolute_difference_in_changes_between_members_as_percent_of_their_mean_size": 16.8}, "B2GP-PLYP-D3(BJ) against ωB97M-V": {"on_each_member's_sign": {"agree": 3, "disagree": 0}, "on_each_pair's_order": {"agree": 3, "disagree": 0}, "mean_difference": -0.0733, "mean_absolute_difference_as_percent_of_the_mean_size": 8.4, "mean_absolute_difference_in_changes_between_members_as_percent_of_their_mean_size": 9.2}, "CCSD(T) against ωB97M-V": {"on_each_member's_sign": {"agree": 3, "disagree": 0}, "on_each_pair's_order": {"agree": 3, "disagree": 0}, "mean_difference": -0.0733, "mean_absolute_difference_as_percent_of_the_mean_size": 11.9, "mean_absolute_difference_in_changes_between_members_as_percent_of_their_mean_size": 15.0}}}, {"quantity": "the peak of the total cross section for ionisation by electrons, in Å²", "methods_and_checks": ["The binary-encounter-Bethe (BEB) model, on PySCF's Hartree–Fock orbitals with its threshold moved to DFT's ionisation energy, or on G₀W₀'s levels from ωB97X-D3(BJ). Both have core potentials beyond Ne. On 1 measured peak cross section of a transition metal's compound, BEB on Hartree–Fock's levels is off by 0.30 Å² (2.0%), but that is too few to judge."], "members": [{"member": "ScCl3", "BEB on Hartree–Fock's levels": 12.2, "BEB on G₀W₀'s levels": 13.6}, {"member": "ScCl2(OMe)", "BEB on Hartree–Fock's levels": 13.5, "BEB on G₀W₀'s levels": 15.2}, {"member": "Sc(OMe)3", "BEB on Hartree–Fock's levels": 16.4, "BEB on G₀W₀'s levels": 18.9}], "agreement": {"BEB on G₀W₀'s levels against BEB on Hartree–Fock's levels": {"on_each_member's_sign": {"agree": 3, "disagree": 0}, "on_each_pair's_order": {"agree": 3, "disagree": 0}, "mean_difference": 1.87, "mean_absolute_difference_as_percent_of_the_mean_size": 13.3, "mean_absolute_difference_in_changes_between_members_as_percent_of_their_mean_size": 26.2}}}, {"quantity": "the mean static electronic polarisability, in Å³", "methods_and_checks": ["ωB97M-V without its VV10 term, in PySCF, with all electrons in x2c-TZVPPall and diffuse functions. The polarisability is the electronic part alone, from the dipole in small static fields. The check that follows covers only the members that are marked as within it. On 16 measured polarisabilities (of hydrides, halides, three metallocenes and OsO4), ωB97M-V is off by a mean of 0.31 Å³ (3.6%), which passes the limit of 6% that was set beforehand, as do its trends."], "members": [{"member": "ScCl3", "ωB97M-V": 11.2}, {"member": "ScCl2(OMe)", "ωB97M-V": 11.8}, {"member": "Sc(OMe)3", "ωB97M-V": 13.2}]}]}